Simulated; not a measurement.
{"material": "amorphous Ta₇₈Ge₂₂ oxide", "family": "optical oxide films and glasses", "design": {"base": "Ta", "second": "Ge", "second_percent": 22, "third": null, "third_percent": 0, "fourth": null, "fourth_percent": 0}, "nominal_atomic_percent": {"Ge": 6.49, "O": 70.5, "Ta": 23.01}, "method": "One cell of this glass, which learned potentials quenched from the melt and DFT then relaxed. One cell's values scatter about the glass's. Springs kept the hot anions from pairing. So fast a quench leaves more disorder than a real glass has, and the composition may really crystallise or unmix. VASP then calculated the cells in r²SCAN+rVV10 at one k-point, without spin. A cell counts as relaxed if no force is over 0.15 eV/Å. A learned potential proposes how the ions follow a strain or a field, and directions in which it slides are pinned. That can leave one cell's modulus a fifth too high. The moduli are Voigt's averages, an upper bound. Neighbours are counted within 1.32 times the cation's usual distance to its three nearest anions, and their means are over the cations. The mean bond length averages each kind of bond's median. The formation energy is from the elements' crystals and molecules, whose runs had their own cutoff and k-meshes, with no correction. The electrons' responses are plain r²SCAN's. The spectrum is of independent electrons on a finer mesh, with the empty bands raised by HSE06's shift. Tauc's line is fitted where α is 30,000 to 200,000 per cm, and no gap is given where it ends well below the cells' lowest transitions. The index is at 633 nm, from ε∞ in a finite field, with that spectrum's dispersion.", "check_against_measurements": {"summary": "Against measurements on dense films and bulk glasses of oxides and oxynitrides, this method's mean error, and its root-mean-square error in a change, were: density 1% low and 5% (45 cases); Young's modulus 18% low and 21% (29 cases); index 1% high and 3% (34 cases); dielectric constant κ 3% low and 37% (76 cases); Tauc gap 13% low and 23% (31 cases, and 1 with no value). Over amorphous materials of all sorts, they were 1% high and 2% for 50 bond lengths, and 1% high and 13% for 53 coordination numbers. No formation energy or thermal conductivity was compared.", "properties": {"density": {"bar": "met", "least_change_taken_as_resolved": "12%"}, "Young's modulus": {"bar": "missed, with an error in a change of 21% (23% among films), against a bar of 11% and 64% for predicting no change", "least_change_taken_as_resolved": "26%"}, "refractive index": {"bar": "missed, with an error in a change of 4.1% among films, against a bar of 3.5% and 19% for predicting no change", "least_change_taken_as_resolved": "7%"}, "dielectric constant κ": {"bar": "missed, with an error in a change of 37% (45% among films), against a bar of 15% and 90% for predicting no change", "least_change_taken_as_resolved": "57%"}, "Tauc gap": {"bar": "missed, with an error in a change of 23%, against a bar of 9% and 39% for predicting no change", "least_change_taken_as_resolved": "26%"}, "mean bond length": {"bar": "missed, with an error in a change of 2.7% among films, against a bar of 2% and 22% for predicting no change", "least_change_taken_as_resolved": "4%"}, "mean coordination number": {"bar": "missed, with an error in a change of 13% (15% among films), against a bar of 10% and 69% for predicting no change", "least_change_taken_as_resolved": "17%"}}}, "atoms_in_the_cell": {"Ge": 6, "O": 72, "Ta": 24}, "density_g_per_cm3": 7.281, "youngs_modulus_gpa": 108.507, "mean_coordination": 5.6, "mean_bond_length_angstrom": 1.942, "formation_energy_ev_per_atom": -2.798, "bulk_modulus_gpa": 73.247, "shear_modulus_gpa": 43.296, "failures": [], "structure_from_the_learned_potential": {"cubic_cell_side_angstrom": 11.247, "positions_angstrom": {"Ge": [[7.365, 2.019, 7.476], [9.756, 7.608, 8.22], [8.562, 5.461, 10.044], [10.376, 1.61, 10.482], [0.694, 11.17, 4.598], [1.979, 3.079, 10.149]], "O": [[1.258, 3.358, 2.701], [7.805, 10.85, 4.981], [8.447, 6.914, 9.094], [5.705, 10.781, 1.685], [3.18, 1.051, 2.327], [7.625, 0.632, 8.556], [3.564, 8.752, 2.874], [6.717, 8.399, 1.404], [1.87, 1.26, 4.661], [8.904, 2.553, 10.708], [10.479, 0.848, 8.903], [7.368, 8.982, 8.25], [3.941, 4.075, 2.953], [8.77, 2.993, 7.336], [6.657, 3.954, 2.065], [9.756, 7.676, 3.935], [10.228, 9.121, 9.043], [7.177, 8.201, 5.394], [10.447, 0.127, 0.221], [1.78, 0.453, 8.259], [2.845, 3.531, 5.654], [5.552, 4.326, 5.183], [0.451, 0.311, 6.31], [0.942, 9.497, 4.192], [3.65, 1.107, 6.691], [4.651, 4.76, 7.833], [3.632, 9.579, 8.809], [4.825, 7.691, 7.691], [4.573, 1.951, 4.365], [5.919, 10.389, 6.826], [1.861, 3.026, 8.333], [4.49, 6.368, 4.577], [2.783, 6.5, 6.37], [7.844, 5.95, 0.367], [8.925, 9.143, 0.022], [0.27, 7.631, 10.882], [7.648, 1.668, 2.655], [6.209, 2.694, 11.017], [0.99, 10.153, 9.954], [1.187, 9.089, 7.455], [1.6, 7.01, 3.938], [6.595, 1.677, 5.966], [11.083, 6.485, 8.151], [9.227, 7.989, 6.607], [8.494, 10.46, 2.385], [2.26, 6.981, 9.029], [5.978, 2.431, 8.501], [10.245, 5.183, 10.317], [3.217, 10.246, 0.498], [9.467, 3.523, 1.763], [0.291, 2.84, 10.787], [0.222, 2.969, 6.316], [8.941, 5.362, 6.093], [2.291, 1.407, 10.791], [5.195, 5.43, 10.805], [1.738, 4.81, 10.63], [5.555, 7.863, 10.32], [5.214, 6.343, 2.091], [9.547, 10.435, 6.962], [10.607, 0.388, 3.598], [4.621, 10.718, 4.173], [7.312, 4.5, 9.351], [0.081, 9.106, 1.669], [6.419, 10.259, 10.334], [3.301, 8.969, 5.825], [10.454, 4.584, 4.196], [9.117, 2.257, 4.756], [11.204, 6.243, 2.083], [4.555, 0.571, 9.688], [7.536, 0.749, 0.35], [3.766, 3.321, 10.063], [7.344, 5.915, 3.844]], "Ta": [[5.656, 4.934, 3.311], [0.15, 7.912, 3.099], [10.774, 9.491, 11.108], [5.084, 0.515, 5.676], [9.807, 3.573, 5.828], [7.452, 10.026, 0.871], [8.424, 6.822, 5.025], [7.867, 9.634, 6.551], [4.037, 10.568, 2.284], [3.033, 2.516, 3.537], [4.01, 4.958, 6.11], [8.73, 0.579, 3.729], [3.245, 7.781, 4.449], [0.671, 6.153, 9.876], [10.976, 4.376, 2.468], [5.362, 4.065, 9.55], [7.766, 2.671, 1.062], [0.0, 10.576, 8.022], [2.797, 11.052, 10.081], [5.559, 8.95, 8.826], [6.357, 0.956, 9.984], [2.807, 8.085, 7.636], [1.835, 1.855, 6.875], [6.158, 6.761, 0.534]]}}, "structure_relaxed_by_dft": {"cubic_cell_side_angstrom": 11.059, "positions_angstrom": {"Ge": [[7.305, 2.06, 6.952], [9.371, 7.341, 8.35], [8.428, 5.612, 10.715], [10.12, 1.515, 9.981], [0.508, 0.096, 4.403], [1.937, 3.088, 9.767]], "O": [[1.291, 3.448, 2.404], [7.132, 10.828, 5.027], [8.133, 6.552, 9.277], [5.509, 10.884, 1.471], [2.668, 1.121, 1.954], [7.513, 0.453, 7.825], [3.167, 8.812, 2.382], [6.274, 8.522, 1.742], [1.62, 1.488, 4.435], [8.436, 2.041, 9.942], [10.136, 0.563, 8.535], [7.139, 8.71, 8.146], [4.09, 3.845, 2.882], [8.316, 3.514, 7.096], [6.626, 4.049, 1.952], [9.887, 7.834, 3.966], [9.995, 8.881, 8.972], [7.191, 8.285, 5.154], [10.368, 0.268, 0.161], [1.697, 0.519, 8.046], [3.048, 3.247, 5.404], [5.737, 4.101, 5.024], [0.431, 0.355, 6.137], [1.023, 9.543, 4.156], [3.392, 0.68, 6.206], [5.032, 4.583, 7.723], [3.335, 9.384, 8.519], [4.741, 7.554, 7.858], [4.295, 1.094, 3.712], [5.541, 10.025, 6.815], [2.185, 3.094, 7.969], [4.565, 6.161, 4.731], [2.796, 5.924, 6.606], [7.487, 6.511, 0.832], [8.855, 8.968, 0.321], [0.423, 7.597, 10.903], [7.497, 1.883, 2.766], [5.902, 2.351, 10.823], [0.998, 9.986, 9.682], [1.141, 8.693, 7.232], [2.059, 7.092, 3.825], [5.878, 1.753, 5.951], [10.646, 6.111, 8.457], [8.856, 7.651, 6.728], [8.219, 10.216, 2.661], [2.233, 6.745, 9.036], [6.267, 2.455, 8.44], [10.089, 5.33, 0.145], [3.176, 10.249, 0.366], [9.409, 3.116, 1.202], [0.107, 2.868, 9.8], [0.202, 3.011, 6.227], [9.424, 5.456, 5.696], [2.331, 1.515, 10.428], [5.273, 5.585, 10.537], [1.616, 4.586, 10.743], [5.069, 8.225, 10.446], [4.792, 6.482, 2.346], [9.495, 10.031, 6.533], [10.212, 0.688, 3.526], [4.7, 9.742, 3.99], [7.447, 4.185, 10.493], [0.257, 9.174, 1.703], [6.791, 10.077, 10.101], [3.336, 8.411, 5.673], [9.93, 3.856, 3.684], [8.606, 1.875, 5.4], [0.063, 6.132, 2.398], [4.801, 0.135, 9.284], [7.574, 0.742, 0.554], [3.751, 3.503, 9.895], [7.37, 5.932, 3.785]], "Ta": [[5.687, 4.93, 3.352], [0.52, 7.926, 3.093], [10.657, 9.427, 10.993], [4.989, 0.176, 5.407], [9.632, 3.58, 5.638], [7.316, 9.891, 1.042], [8.511, 6.935, 4.876], [7.668, 9.552, 6.562], [3.892, 10.634, 2.221], [2.861, 2.472, 3.231], [4.13, 4.702, 6.085], [8.324, 0.665, 3.819], [3.818, 7.876, 3.969], [0.754, 6.084, 9.947], [10.736, 4.296, 2.045], [5.438, 3.958, 9.542], [7.576, 2.702, 0.909], [0.081, 10.226, 7.742], [2.811, 10.896, 9.753], [5.336, 9.145, 8.774], [6.726, 0.907, 9.689], [2.845, 7.709, 7.444], [1.846, 1.83, 6.59], [5.66, 6.992, 0.692]]}}, "run_times": ["melt and quench on the learned potential PET-MAD-S 1.6 (with VASP's single points, to correct its pressure), 6 runs (98 to 102 atoms): 7,724 to 9,887 s each on 4 vCPUs (AMD EPYC, Intel Xeon).", "r²SCAN+rVV10 relaxation in VASP, 6 runs (98 to 102 atoms): 776 to 4,924 s each on 16 vCPUs (AMD EPYC, Intel Xeon).", "r²SCAN response to a field in VASP, 4 runs (98 to 102 atoms): 1,460 to 3,845 s each on 16 vCPUs (AMD EPYC, Intel Xeon).", "r²SCAN+rVV10 force constants in VASP, 4 runs (98 to 102 atoms): 1,267 to 1,437 s each on 16 vCPUs (AMD EPYC).", "r²SCAN+rVV10 elastic constants in VASP, 5 runs (98 to 102 atoms): 1,728 to 2,429 s each on 16 vCPUs (AMD EPYC, Intel Xeon).", "HSE06 levels in VASP, 4 runs (98 to 102 atoms): 267 to 351 s each on 16 vCPUs (AMD EPYC, Intel Xeon).", "r²SCAN optical spectrum in VASP, 4 runs (98 to 102 atoms): 983 to 1,313 s each on 16 vCPUs (AMD EPYC, Intel Xeon).", "r²SCAN+rVV10 elastic constants in VASP, with no result: 1,913 s on 16 vCPUs (Intel Xeon)."]}